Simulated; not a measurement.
{"formula": "Ag6Te2Se", "space_group": "C2/m", "property": "Bader charges", "method": {"name": "r²SCAN, with Bader's analysis of the density", "program": "our DFT code", "known_error": "In our tests on over 100 crystals, our DFT code's and VASP's mean charges of an element differed by 0.01 e in the median, and by about 0.3 e at most, in perchlorates, where our DFT code's match a calculation with all the electrons."}, "notes": ["A Bader charge is not an oxidation state: in a salt it's usually smaller, and in an alloy it also counts how the atoms share the space.", "Our own script averages the atoms' charges, and gives any maximum of the density on a bond between two like atoms of a non-metal or metalloid to those atoms.", "Electrons between the atoms, as in an electride, count as an atom's unless the density has a maximum there.", "The values leave out spin–orbit coupling.", "The remaining notes are on the crystal's structure and ground state.", "r²SCAN puts Cu's and Ag's filled d levels too high, so such a compound's gap is typically 0.6 to 1.1 eV too narrow, and can close."], "structure": {"cell": {"a": 14.852, "b": 6.236, "c": 4.807, "beta": 107.61}, "sites": [["Ag", "4g", 0, 0.2439, 0], ["Ag", "8j", 0.1613, 0.2377, 0.7622], ["Te", "4i", 0.3314, 0, 0.7487], ["Se", "2c", 0, 0, 0.5]], "relaxed_in": "r²SCAN", "starting_structure": "a calculated one from the Alexandria database"}, "values": {"mean_charges_e": {"Ag": 0.23, "Te": -0.35, "Se": -0.66}, "mean_basin_volumes_Å3": {"Ag": 21.1, "Te": 30.3, "Se": 25.0}}, "ground_state": {"method": "r²SCAN", "program": "our DFT code", "energy_above_hull_meV_per_atom": 32, "magnetic_order": "none"}, "run_times": {"this_property": ["Our DFT code, r²SCAN single point with Bader charges (9 atoms, 400 k-points): 14 s on 16 vCPUs (AMD EPYC)."]}}